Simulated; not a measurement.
{"formula": "Ag2PdPt3S8", "space_group": "P2/m", "property": "band gap under pressure", "method": {"name": "r²SCAN, from cells of slightly less and more volume with the shape and atoms relaxed, at 0 K", "program": "dft", "known_error": "In our tests of r²SCAN on nine mostly stiff crystals without moments, the gap's dE/d ln V was on average 1.0 eV from the measured one and its dE/dP 7 meV per GPa, though a soft crystal's error per GPa can be many times that."}, "notes": ["The slopes leave out spin–orbit coupling, which can change them.", "The remaining notes are on the crystal's structure and ground state.", "r²SCAN puts Cu's and Ag's filled d levels too high, so such a compound's gap is typically 0.6 to 1.1 eV too narrow, and can close."], "caution": "Some of these results are doubtful; see the notes after them.", "structure": {"cell": {"a": 6.282, "b": 7.164, "c": 6.8, "beta": 117.36}, "sites": [["Ag", "2m", 0.2218, 0, 0.4051], ["Pd", "1b", 0, 0.5, 0], ["Pt", "1h", 0.5, 0.5, 0.5], ["Pt", "2j", 0.5, 0.2548, 0], ["S", "2m", 0.2536, 0, 0.7861], ["S", "2n", 0.2315, 0.5, 0.7943], ["S", "4o", 0.3005, 0.2793, 0.2251]], "relaxed_in": "r²SCAN", "starting_structure": "a calculated one, made by putting other elements into a structure from the Materials Project or the Crystallography Open Database and relaxing it with the learned potential PET-OMat"}, "values": {"gap_slope_with_pressure_meV_per_GPa": 10.7, "gap_slope_with_log_volume_eV": -0.95, "least_direct_gap_slope_with_log_volume_eV": -0.29, "hydrostatic_bulk_modulus_GPa": 88.0}, "ground_state": {"method": "r²SCAN", "program": "dft", "energy_above_hull_meV_per_atom": 19, "band_gap_eV": 0.21, "band_gap_with_spin_orbit_eV": 0.22, "magnetic_order": "none"}, "notes_on_the_results": {"notes": ["With 1% less and more volume (steps of 0.01 in ln V), and the shape and atoms relaxed, the pressure changes by +0.90 and −0.86 GPa, which is a bulk modulus of 88.0 GPa. Each 1% of volume changes a by 0.36%, b by 0.27% and c by 0.34%, and the angles too.", "The r²SCAN gap changes by +10 meV when squeezed and by −9 meV when stretched, so dE/d ln V is −0.95 eV and dE/dP is 10.7 meV per GPa.", "The least direct gap changes by +3 meV when squeezed and by −3 meV when stretched, so its dE/d ln V is −0.29 eV and its dE/dP is 3.3 meV per GPa.", "A slope of under 1 eV in the volume is within the method's error, so even its sign is unsure."]}, "run_times": {"this_property": ["r²SCAN relaxation in a fixed cell, 7 runs (14 atoms, 144 k-points): from 12 s (4 steps) to 20 s (5 steps) on 16 vCPUs, summing to 1.8 min.", "r²SCAN single point with band energies, 3 runs (14 atoms, 96 k-points, bands at 183 k-points): 10 to 32 s each on 16 vCPUs, summing to 57 s.", "Together these used 44 vCPU-minutes."]}}